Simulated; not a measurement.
{"formula": "BaSrMnSe3", "space_group": "Pnma", "property": "Bader charges", "method": {"name": "r²SCAN+rVV10, with Bader's analysis of the density", "program": "our DFT code", "known_error": "In our tests on over 100 crystals, our DFT code's and VASP's mean charges of an element differed by 0.01 e in the median, and by about 0.3 e at most, in perchlorates, where our DFT code's match a calculation with all the electrons."}, "notes": ["Sites are numbered by element in the order of the structure's list, and are given only where an element's atoms differ by 0.05 e or more.", "A Bader charge is not an oxidation state: in a salt it's usually smaller, and in an alloy it also counts how the atoms share the space.", "Our own script averages the atoms' charges, and gives any maximum of the density on a bond between two like atoms of a non-metal or metalloid to those atoms.", "The remaining notes are on the crystal's structure and ground state.", "Without a U, the gap in r²SCAN+rVV10 of a compound with moments on an open d shell can be several times too narrow.", "r²SCAN+rVV10 can choose the wrong magnetic order, or give one to a crystal that really has none."], "structure": {"cell": {"a": 8.972, "b": 4.302, "c": 17.705}, "sites": [["Ba", "4c", 0.2396, 0.25, 0.0408], ["Sr", "4c", 0.0774, 0.25, 0.7821], ["Mn", "4c", 0.1286, 0.25, 0.3639], ["Se", "4c", 0.0048, 0.25, 0.6016], ["Se", "4c", 0.1854, 0.25, 0.226], ["Se", "4c", 0.3823, 0.25, 0.4206]], "relaxed_in": "r²SCAN+rVV10", "starting_structure": "a calculated one from the Open Quantum Materials Database"}, "values": {"mean_charges_e": {"Ba": 1.44, "Sr": 1.52, "Mn": 1.03, "Se": -1.33}, "charges_of_unlike_sites_e": {"Se1": -1.29, "Se2": -1.37, "Se3": -1.34}, "mean_basin_volumes_Å3": {"Ba": 27.5, "Sr": 19.7, "Mn": 14.4, "Se": 36.4}}, "ground_state": {"method": "r²SCAN+rVV10", "program": "our DFT code", "energy_above_hull_meV_per_atom": 12, "magnetic_order": "antiferromagnetic"}, "run_times": {"this_property": ["Our DFT code, r²SCAN+rVV10 single point with Bader charges (48 atoms, 36 k-points, spin-polarised): 3.5 min on 16 vCPUs (AMD EPYC)."]}}